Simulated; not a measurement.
{"formula": "NiCuAu2", "space_group": "Cmmm", "property": "plasma frequency and Fermi velocity", "method": {"name": "r²SCAN", "program": "The DFT code and BoltzTraP2 26.3.1", "known_error": "In our tests on 28 metals, its plasma frequencies missed the measured ones by 13% in the median and were mostly too high, most of all in the magnets Fe and FeSn, at 1.7 and 2.6 times the measured."}, "notes": ["BoltzTraP2 interpolated the bands from 7692 irreducible k-points. The sums over the Fermi surface are at 300 K, without spin–orbit coupling. The plasma frequency is Drude's, unscreened. All electrons are taken to have one mean free path λ, which isn't calculated. Correlations that make electrons heavier are left out.", "These are the figures of the magnetic order that is given, and can change much with that order."], "caution": "The crystal's structure or ground state is in some doubt; see the notes after the results.", "structure": {"cell": {"a": 5.755, "b": 6.94, "c": 2.847}, "sites": [["Ni", "2a", 0, 0, 0], ["Cu", "2b", 0.5, 0, 0], ["Au", "4f", 0.25, 0.25, 0.5]], "relaxed_in": "r²SCAN", "starting_structure": "a calculated one from the Alexandria database"}, "values": {"plasma_frequency_eV": 4.08, "rms_fermi_velocity_1e5_m_per_s": 5.56, "resistivity_times_mean_free_path_1e-16_ohm_m2": 18.1, "lowest_plasma_frequency_eV": 3.68, "highest_plasma_frequency_eV": 4.46, "resistivity_times_mean_free_path_along_best_axis_1e-16_ohm_m2": 15.5, "resistivity_times_mean_free_path_along_worst_axis_1e-16_ohm_m2": 23.0}, "ground_state": {"method": "r²SCAN", "program": "dft", "energy_above_hull_meV_per_atom": 62, "magnetic_order": "antiferromagnetic", "kind_of_order_is_decided_in_this_method": false}, "notes_on_the_results": {"notes": ["The plasma frequency is 4.46 eV along a, 4.06 along c and 3.68 along b, with a root mean square of 4.08. On their own k-mesh, these sums have 0.29 states per eV and atom at the Fermi level.", "The resistivity times λ is 15.5 × 10⁻¹⁶ Ω m² along a, 17.3 along c and 23.0 along b, with a harmonic mean of 18.1.", "The remaining notes are on the crystal's structure and ground state.", "The magnetic order is undecided, since the lowest states are too close to rank with confidence. DFT often gives a metal weak moments that the real one lacks, so this one's may not be real."]}, "run_times": {"this_property": ["r²SCAN single point with band energies, 46 runs (16 atoms, 960 k-points, spin-polarised): from 76 s (bands at 70 k-points) to 2.5 min (bands at 320 k-points) on 16 vCPUs, summing to 97 min.", "BoltzTraP2, band interpolation and Boltzmann transport, 5 runs (16 atoms, 28 bands): from 13 s (70 irreducible k-points) to 66 s (2,800 irreducible k-points) on 4 vCPUs (AMD EPYC), summing to 2.2 min.", "BoltzTraP2, band interpolation and Boltzmann transport (16 atoms, 28 bands, 7,692 irreducible k-points): 3.9 min on 32 vCPUs (AMD EPYC).", "Together these used 28 vCPU-hours."]}}